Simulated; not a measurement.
{"formula": "GaAl3Sb4", "space_group": "P-43m", "property": "point defect", "of": {"defect": "interstitial H"}, "method": {"name": "HSE06 supercell at one k-point, with the atoms held where r²SCAN+rVV10 left them after a search in PBEsol, and corrected for its size", "program": "VASP 6.6.1, with our DFT code for the band gap and the permittivities, and pydefect 0.10.1 for the correction", "known_error": "Hydrogen's levels were 0.09 eV from measured ones on average in eight semiconductors."}, "notes": ["Charges from +1 to −1 were calculated, in a supercell of 48 atoms whose images lie 10.6 Å apart. There, at one mean-value k-point, away from Γ, VASP relaxed ten defect structures with PBEsol, and then, with r²SCAN+rVV10, the best at each charge that the defect held. A relaxation stops, often at its first step in the second functional, once it is predicted to gain under 4 meV more in the first or 8 meV in the second, and that gain is counted. One that runs out of steps may have up to 50 meV left. The size correction (after Kumagai and Oba) uses a static permittivity of 12.5.", "Only its likeliest places were calculated, so a lower one may have been missed. Only the nearest neighbours are listed, so longer bonds may be left out.", "The remaining notes are on the crystal's structure and ground state.", "Without spin–orbit coupling, a narrow gap in r²SCAN+rVV10 of a compound of Sb, Te, Hg or Tl can be too wide as well as too narrow.", "With spin–orbit coupling a gap in r²SCAN+rVV10 is usually too narrow, so it needn't be nearer the real one than the gap without."], "structure": {"cell": {"a": 6.146}, "sites": [["Ga", "1a", 0, 0, 0], ["Al", "3c", 0, 0.5, 0.5], ["Sb", "4e", 0.2494, 0.2494, 0.2494]], "relaxed_in": "r²SCAN+rVV10", "starting_structure": "an ordered model of a disordered alloy, made by putting other elements into a structure from the Materials Project or the Crystallography Open Database and relaxing it with the learned potential PET-OMat"}, "values": {"host_band_gap_eV": 1.12, "stable_charges": [1, -1], "transition_levels": [{"charges": "+1/-1", "above_valence_band_eV": 0.68, "below_conduction_band_eV": 0.44}]}, "ground_state": {"method": "r²SCAN+rVV10", "program": "our DFT code", "energy_above_hull_meV_per_atom": 2, "magnetic_order": "none"}, "notes_on_the_results": {"notes": ["VASP then ran HSE06 on four of the defect's structures and on the perfect cell, with the atoms held. Those are the states that were stable in r²SCAN or might become so, and the hybrid hasn't tested any other charge. The valence-band top is the perfect cell's highest level, moved by r²SCAN's step from its k-point to the true top, and the gap of 1.1 eV is HSE06's by our DFT code. These values leave out spin–orbit coupling, which narrows the ground state's gap by 0.21 eV.", "As the Fermi level rises through the gap, the defect's charge goes from +1 to −1. (+1/−1) lies 0.68 eV above the valence-band top and 0.44 eV below the conduction-band bottom. It takes more than one electron at once (negative U), and there the charge 0 lies 0.33 eV higher.", "Counting from the valence-band top, the study from r²SCAN+rVV10's energies, in the same gap, has (+1/−1) at 0.54 eV.", "At a charge of +1, it has 1 Sb at 1.74 Å and 1 Ga at 1.79 Å. At a charge of −1, it has 2 Al at 1.80 to 1.84 Å."]}, "run_times": {"this_property": ["Our DFT code, r²SCAN single point, 2 runs (8 atoms): 5 s (54 k-points) and 8 s (256 k-points) on 4 vCPUs (AMD EPYC).", "Our DFT code, r²SCAN single point with band energies, 3 runs (8 atoms, 5×5×5 k-mesh): from 6 s (bands at 4 k-points) to 11 s (bands at 36 k-points) on 4 vCPUs (AMD EPYC), summing to 23 s.", "Our DFT code, HSE06 single point (8 atoms, 54 k-points): 17 s on 16 vCPUs (AMD EPYC).", "Our DFT code, r²SCAN DFPT Γ-point phonons, permittivity and Born charges with their ground state (8 atoms, 5×5×5 k-mesh, 7×7×7 k-mesh for the density and further k-points of its own for the field's response): 27 s on 16 vCPUs (AMD EPYC).", "pydefect, finite-size charge corrections, 15 runs: 2 to 3 s each on 4 vCPUs (AMD EPYC), summing to 37 s.", "Its runs, timed or not, include those on the perfect crystal, and the semilocal search for the defect's structures."]}}